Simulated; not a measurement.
{"formula": "Hf2CuZn", "space_group": "Fm-3m", "property": "magnetic ground state among collinear orders", "method": {"name": "r²SCAN", "program": "dft", "known_error": "On metals with no moment on V to Ni or in an f shell in our tests, it told rightly whether a magnet has a net moment or is an antiferromagnet in 4 of 7, gave moments to 7 of 18 that have no magnetic order, and made weak magnets' moments several times too large. Its competing phases and elements may have used any of our builds. Put on one zero, their energies agreed within 0.13 meV per atom in nine of ten, but about one magnetic run in fifty ended in another state."}, "notes": ["The moments are spins alone, and a site's is that within a sphere whose radius is about 0.4 of its atom's shortest bond.", "The values with spin–orbit coupling rest on a further run, with no atom moved and the spins started along c. All the others leave it out."], "caution": "Some of these results are doubtful; see the notes after them.", "values": {"magnetic_order": "ferromagnetic", "kind_of_order_is_decided_in_this_method": true, "net_moment_μB_per_formula_unit": 0.96, "magnetisation_T": 0.16, "site_moments_μB": {"Hf": 0.25, "Cu": 0.07}, "spin_polarisation_at_fermi_level_percent": -73, "with_spin_orbit": {"sizes_of_spin_moments_μB": {"Hf": 0.26}, "net_spin_moment_μB_per_formula_unit": 0.99}, "without_it_on_the_same_k_points": {"sizes_of_spin_moments_μB": {"Hf": 0.26}, "net_spin_moment_μB_per_formula_unit": 0.98}, "list_of_orders": [{"order": "parallel spins", "energy_meV_per_magnetic_atom": 0}, {"order": "spins opposed in 1/3 of the Hf–Hf pairs at 3.26 Å and 2/3 at 4.61 Å", "energy_meV_per_magnetic_atom": 8.5}, {"order": "spins opposed in 1/3 of the Hf–Hf pairs at 3.26 Å and half at 4.61 Å", "energy_meV_per_magnetic_atom": 13.3}, {"order": "no moments", "energy_meV_per_magnetic_atom": 15.9}]}, "structure": {"cell": {"a": 6.516}, "sites": [["Hf", "8c", 0.25, 0.25, 0.25], ["Cu", "4a", 0, 0, 0], ["Zn", "4b", 0.5, 0.5, 0.5]], "relaxed_in": "r²SCAN", "starting_structure": "a calculated one from the Alexandria database"}, "ground_state": {"method": "r²SCAN", "program": "dft", "energy_above_hull_meV_per_atom": 75}, "notes_on_the_results": {"notes": ["By their coarse meshes of k-points, the list's energies can be several meV off.", "The polarisation is averaged over about 0.1 eV, and is negative since it favours the minority spin.", "DFT often gives a metal weak moments that the real one lacks, so this one's may not be real.", "This is the lowest state found from eight collinear starts. The list's distances and energies, per Hf, are from rougher runs with fewer k-points, on the structure relaxed from parallel spins. With the full k-points, and relaxed only where that promised a gain, the best other state lies 7.5 meV per Hf higher."]}}